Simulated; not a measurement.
{"formula": "SrSbO2Cl", "space_group": "Cmcm", "property": "lattice thermal conductivity", "of": {"temperature_K": 300}, "method": {"name": "the phonons' Boltzmann equation with three-phonon, four-phonon and isotope scattering, and wave-like tunnelling between branches, on forces from r²SCAN", "program": "The DFT code, phono3py 4.13 and FourPhonon 1.3, with our own scripts for the force constants", "known_error": "In our test of r²SCAN near 300 K on 44 crystals that are bonded in three dimensions, it lay typically 13% above single crystals' measured values and 50% above polycrystals', and one in ten was off by a factor of 2."}, "notes": ["The crystal is taken as perfectly ordered, and any mixing of its elements on one kind of site, as in a solid solution, would usually lower the conductivity, and greatly if their masses differ widely.", "The conductivity is a mean over directions, for the perfect lattice as it is at 0 K, whether or not that survives to this temperature.", "The force constants were fitted to the forces in 128 randomly displaced supercells, with Born charges found by perturbation theory with r²SCAN.", "The strongest bonds set the cubic forces' share, which says little of a loosely held atom.", "The carriers' medians are weighted by the heat that each mode carries, and that of the free path needn't be the product of the other two. These medians follow whichever modes still carry the heat, so more scattering can raise them.", "The carriers' speed along a direction is only its part that way, and the figures that name no direction are of the mean.", "Branches are counted from the lowest at each wavevector.", "The phonons' mesh has 990 wavevectors, and a listed mode's share of the heat is that of all its equivalent wavevectors together. The modes nearest Γ also stand for the longer waves that the mesh misses, so their shares, and those of the lowest frequencies, depend on the mesh.", "Tunnelling between branches is in the conductivity, and is left out of the shares of the heat and of the medians.", "Wavevectors q are in the reciprocal axes of the conventional cell. After ≡ comes the shortest equivalent one.", "The values leave out spin–orbit coupling.", "The remaining notes are on the crystal's structure and ground state.", "The gap in r²SCAN is typically 20 to 30% too narrow, by our tests."], "structure": {"cell": {"a": 5.672, "b": 12.153, "c": 5.459}, "sites": [["Sr", "4c", 0, 0.1216, 0.25], ["Sb", "4c", 0, 0.4248, 0.25], ["O", "8e", 0.2753, 0, 0], ["Cl", "4c", 0, 0.7563, 0.25]], "relaxed_in": "r²SCAN", "starting_structure": "a calculated one, made by putting other elements into a structure from the Materials Project or the Crystallography Open Database and relaxing it with the learned potential PET-OMat"}, "values": {"conductivity_W_per_m_K": 4.6, "conductivity_by_axis_W_per_m_K": {"a": 3.5, "b": 1.7, "c": 8.7}, "isotopically_pure_conductivity_W_per_m_K": 4.6, "conductivity_in_100_nm_grains_W_per_m_K": 3.6, "conductivity_by_axis_within_one_100_nm_grain_W_per_m_K": {"a": 2.8, "b": 1.1, "c": 6.9}, "frequency_below_which_heat_is_carried_in_100_nm_grains_cm-1": {"50%": 77, "90%": 391}, "percent_of_heat_by_the_lowest_three_branches_in_100_nm_grains": 58, "lattice_thermal_diffusivity_mm2_per_s": 2.4, "isochoric_heat_capacity_MJ_per_m3_K": 1.89, "heat_carriers": {"median_free_path_nm": 16, "median_speed_km_per_s": 2.4, "median_lifetime_ps": 7.5, "percent_of_heat_capacity_that_carries_half_the_heat": 3.1}, "heat_carriers_along_the_best_direction": {"median_speed_km_per_s": 2.4, "median_lifetime_ps": 7.5, "percent_of_heat_capacity_that_carries_half_the_heat": 2.5}, "heat_carriers_along_the_worst_direction": {"median_speed_km_per_s": 1.7, "median_lifetime_ps": 15, "percent_of_heat_capacity_that_carries_half_the_heat": 0.35}, "frequency_below_which_heat_is_carried_cm-1": {"50%": 67, "90%": 367}, "percent_of_heat_by_frequency_cm-1": {"0 to 50": 33, "50 to 100": 41, "100 to 150": 7, "150 to 200": 2, "200 to 250": 3, "250 to 300": 3, "300 to 350": 2, "350 to 400": 4, "400 to 450": 3, "over 450": 4}, "percent_of_heat_by_branch": {"1": 18, "2": 22, "3": 27, "4": 6, "5": 4, "6": 1, "7 to 30": 23}, "modes_that_carry_the_most_heat": [{"branch": 3, "at": "q = (0, 0, 1/11)", "equivalent_wavevectors": 2, "frequency_cm-1": 33, "speed_km_per_s": 5.8, "lifetime_ps": 38, "percent_of_heat": 2.2}, {"branch": 1, "at": "q = (0, 0, 1/11)", "equivalent_wavevectors": 2, "frequency_cm-1": 11, "speed_km_per_s": 2.1, "lifetime_ps": 280, "percent_of_heat": 2.1}, {"branch": 3, "at": "q = (0, 1/5, 0)", "equivalent_wavevectors": 2, "frequency_cm-1": 19, "speed_km_per_s": 3.4, "lifetime_ps": 95, "percent_of_heat": 1.8}, {"branch": 3, "at": "q = (1/9, 0, 1/11)", "equivalent_wavevectors": 4, "frequency_cm-1": 39, "speed_km_per_s": 4.8, "lifetime_ps": 22, "percent_of_heat": 1.6}, {"branch": 3, "at": "q = (1/9, 1/5, 1/11)", "equivalent_wavevectors": 8, "frequency_cm-1": 43, "speed_km_per_s": 4.5, "lifetime_ps": 14, "percent_of_heat": 1.6}, {"branch": 2, "at": "q = (1/9, 0, 0)", "equivalent_wavevectors": 2, "frequency_cm-1": 13, "speed_km_per_s": 2.1, "lifetime_ps": 160, "percent_of_heat": 1.4}, {"branch": 3, "at": "q = (1/9, 1/5, 2/11)", "equivalent_wavevectors": 8, "frequency_cm-1": 69, "speed_km_per_s": 4.8, "lifetime_ps": 11, "percent_of_heat": 1.2}, {"branch": 3, "at": "q = (0, 1/5, 1/11)", "equivalent_wavevectors": 4, "frequency_cm-1": 38, "speed_km_per_s": 5.3, "lifetime_ps": 14, "percent_of_heat": 1.2}], "heat_capacity_weighted_anharmonic_linewidth_percent_of_frequency": 2.3, "cubic_forces_at_classical_thermal_displacements_percent_of_harmonic": 16, "four_phonon_percent_of_heat_carrying_phonons_scattering": 9, "tunnelling_percent_of_conductivity": 4}, "ground_state": {"method": "r²SCAN", "program": "dft", "energy_above_hull_meV_per_atom": 0, "magnetic_order": "none"}, "notes_on_the_results": {"notes": ["The conductivity would be 11% higher without four-phonon scattering, and unchanged in the relaxation-time approximation.", "Our own correction for the longest sound waves, which phono3py's mesh samples poorly, gives 7% of the conductivity.", "The grains' walls are taken to scatter every phonon. The conductivity in grains includes 0.18 W/(m K) of tunnelling, which was calculated again with the walls' scattering added to the modes' widths. The values by axis within one grain include tunnelling.", "Tunnelling isn't calculated again for the mean values without four-phonon scattering and with one isotope of each element, but is held at 0.18 W/(m K).", "By the fitted force constants, the lowest optical mode at Γ is 109 cm⁻¹, moving the atoms mostly along a, with 86% of its kinetic energy on Cl and 10% on Sr; and the lowest mode of the waves that double the cell, at the zone-boundary point q = (1, 0, 0) ≡ (0, 1, 0), is 36 cm⁻¹, moving the atoms mostly along a, with 48% of its kinetic energy on Sb, 38% on Sr and 12% on O. Under 40 cm⁻¹ the fit can be off by tens of cm⁻¹, and can hide a weak instability. A mode can be low because its atoms are heavy, so these shares needn't show which atom is held most loosely.", "A separate calculation of its harmonic spectrum, by frozen waves, found no imaginary mode at its own wavevectors."]}, "run_times": {"this_property": ["Drawing of randomly displaced supercells: 1 s on 4 vCPUs (Intel Xeon).", "r²SCAN single point, 112 runs: from 4 s (30 atoms, 4 k-points) to 13 s (40 atoms, 2×2×2 k-mesh) on 4 vCPUs (AMD EPYC), summing to 16 min.", "r²SCAN single point, 20 runs: from 5 s (30 atoms, 18 k-points) to 26 s (50 atoms, 6 k-points) on 16 vCPUs, summing to 3.4 min.", "r²SCAN DFPT permittivity and Born charges with their ground state (10 atoms, 48 k-points, further k-points of its own for the field's response): 18 s on 16 vCPUs (Intel Xeon).", "phono3py and FourPhonon, phonon Boltzmann transport with three-phonon scattering and randomly sampled four-phonon processes, after a fit of force constants to given forces (10 atoms, 990 three-phonon q-points): 3.5 min on 16 vCPUs (Intel Xeon).", "Together these used 3.0 vCPU-hours."]}}